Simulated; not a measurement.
{"formula": "Rb2PoCl6", "space_group": "Fm-3m", "property": "spin–orbit splittings at the band edges", "method": {"name": "r²SCAN with spin–orbit coupling", "program": "dft", "known_error": "In our tests on 11 semiconductors with no atom heavier than tellurium, r²SCAN's split-off energies were typically 5% under the measured ones (in Carrier and Wei, arXiv:cond-mat/0403409), while its gaps are usually too narrow, and its spin splittings have had only one test against measurement (Sakano et al., arXiv:1205.3005)."}, "notes": ["The bands, and so the gap, were made self-consistent with spin–orbit coupling, with no atom moved.", "The crystal has an inversion, which with time reversal keeps every level twofold, so no band's spins are split.", "The remaining notes are on the crystal's structure and ground state.", "Nearly all the compounds of Po from which the hull is built are copies of like elements' compounds, so a missing competing phase is likelier than usual.", "Without spin–orbit coupling, the gap in r²SCAN+rVV10 of a compound of Pb, Bi or Po can be far wider than the real one, as it is in PbTe and Bi₂Te₃.", "With spin–orbit coupling a gap in r²SCAN+rVV10 is usually too narrow, so it needn't be nearer the real one than the gap without."], "structure": {"cell": {"a": 10.251}, "sites": [["Rb", "8c", 0.25, 0.25, 0.25], ["Po", "4a", 0, 0, 0], ["Cl", "24e", 0.2534, 0, 0]], "relaxed_in": "r²SCAN+rVV10", "starting_structure": "a guess, made by putting other elements into another crystal's structure, with its cell estimated from like compounds, by learned potentials and a fit to DFT's volumes"}, "values": {"r²SCAN_gap_without_the_coupling_eV": 3.45, "r²SCAN_gap_with_the_coupling_eV": 2.43, "valence_top_at": "W", "conduction_bottom_at": "Γ", "valence_spin_splitting_meV": 0, "valence_spin_splitting_coefficient_α_eV_Å": 0, "conduction_spin_splitting_meV": 0, "conduction_spin_splitting_coefficient_α_eV_Å": 0}, "ground_state": {"method": "r²SCAN+rVV10", "program": "dft", "energy_above_hull_meV_per_atom": 0, "magnetic_order": "none"}, "notes_on_the_results": {"notes": ["Without the coupling, the conduction edge at L has three levels within 1.07 eV. With it, the second pair of levels there lies 1.97 eV higher than the first, and the third 2.57 eV higher. The closest fit to one threefold level has a split-off energy of 2.06 eV. That doesn't count as a value, since levels so far apart may be unrelated, and fit by chance.", "Without the coupling, the valence edge isn't a threefold level that lies clear of the other bands, so it gets no split-off energy."]}, "run_times": {"this_property": ["r²SCAN single point, 2 runs (9 atoms): 7 s (4×4×4 k-mesh) and 9 s (5×5×5 k-mesh) on 4 vCPUs (Intel Xeon).", "r²SCAN single point with band energies, 2 runs (9 atoms, 4×4×4 k-mesh): 11 s (bands at 13 k-points) and 16 s (bands at 22 k-points) on 4 vCPUs (Intel Xeon).", "r²SCAN+SOC single point with band energies (9 atoms, 4×4×4 k-mesh, with a search for the band edges over many further k-points): 73 s on 16 vCPUs (Intel Xeon).", "Together these used 22 vCPU-minutes."]}}